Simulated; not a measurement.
{"formula": "CaNiZn2", "space_group": "Cmcm", "property": "optical response and colour of a metal", "method": {"name": "r²SCAN", "program": "dft", "known_error": "In our tests on 21 metals, its reflectance near 633 nm missed the measured one by 4 percentage points in the median, but by 19 to 28 in copper, TiN and AuAl₂, and in an earlier test by 38 in VN."}, "notes": ["The spectrum is that of independent particles, without local fields or spin–orbit coupling. The free electrons' damping isn't calculated, but taken as 0.1 eV. The transitions between bands are smeared by 0.1 eV, and their lifetimes, which would smooth peaks and dips, are left out.", "A reflectance is a flat surface's at normal incidence, and the colour is that of its mirror reflection in daylight. They and ε are means over polarisations. The film is free-standing and has that mean ε, and the sunlight is AM1.5G. The sphere is far smaller than the wavelength, and a value for a range is a mean over photon energy.", "The lowest plasmon is taken as the first energy at which ε₁ rises through zero with an ε₂ under 2, or under 5 if that zero is sharp. The strongest peak of energy loss can lie far higher. Over 8 eV ε₁ often grazes zero, so the plasmon can be many eV wide, and another zero could have counted. Its energy hasn't been tested against measurement."], "values": {"unscreened_plasma_energy_of_free_electrons_eV": 4.86, "least_unscreened_plasma_energy_over_polarisations_eV": 3.08, "polarisation_of_plasmon_and_onset": "along c", "lowest_plasmon_eV": 11.65, "interband_onset_eV": null, "reflectance_percent": {"450 nm": 56, "550 nm": 61, "633 nm": 63, "650 nm": 64}, "permittivity_at_633_nm": {"ε1": -8.7, "ε2": 13}, "interband_ε2": {"0.5 eV": 70, "0.75 eV": 40, "1 eV": 37, "1.25 eV": 22, "1.5 eV": 19, "2 eV": 13, "3 eV": 8.4, "5 eV": 3.5}, "plasmonic_quality_−ε1/ε2_at_633_nm": 0.66, "colour_CIELAB": {"L*": 82, "a*": 1, "b*": 4, "C*": 4}, "sunlight_absorbed_by_an_opaque_piece_percent": 33, "daylight_through_a_10_nm_film_percent": 35, "width_of_hyperbolic_range_eV": 0.0, "absorption_of_a_small_sphere_in_water_um2_per_um3": {"400 to 700 nm": 23, "700 to 1350 nm": 5.1}, "mean_interband_ε2_from_800_to_2500_nm": 34}, "structure": {"cell": {"a": 3.949, "b": 10.183, "c": 7.14}, "sites": [["Ca", "4c", 0, 0.051, 0.25], ["Ni", "4c", 0, 0.7717, 0.25], ["Zn", "8f", 0, 0.3281, 0.0629]], "relaxed_in": "r²SCAN", "starting_structure": "a calculated one from the Alexandria database"}, "ground_state": {"method": "r²SCAN", "program": "dft", "energy_above_hull_meV_per_atom": 23, "magnetic_order": "none"}, "notes_on_the_results": {"notes": ["The free electrons' plasma energy is 4.86 eV (5.1 along a, 3.1 along b and 5.9 along c). The plasmon is given for light polarised along c, where the crystal conducts best. That polarisation's ε₁ first rises through zero at 3.44 eV, but with an ε₂ of 6.3 that is too damped to count as a plasmon. The lowest zero that is sharp, or has little loss, is the plasmon at 11.65 eV.", "Up to 8 eV, the mean ε₂ of the transitions between bands has local peaks of 9.0 at 3.6 eV and 3.4 at 7.1 eV. For light polarised along c, the ε₂ of the transitions between bands is already over 1 at 0.3 eV, the lowest energy that is looked at, so no onset is given. A clear window, in which it stays under 1 just above the plasmon, is looked for only where the plasmon lies under 5 eV.", "At 633 nm, by axis, ε is −13 + 18i along a, −0.87 + 12i along b and −12 + 9.8i along c. Depending on the polarisation, it reflects 69% along a, 47% along b and 72% along c, a contrast of 25 points.", "Between 0.5 and 5 eV, a small sphere of it in water absorbs with its most prominent peak at 4.62 eV, where its cross-section for each volume is 125 μm² per μm³ and ε is −3.0 + 3.2i for the polarisation that absorbs most. The sphere's plasmon needs ε₁ near −3.5 and a small ε₂.", "From 2.20 eV to 2.90 eV, ε₁ is negative for one polarisation and positive for another, and that is the widest of several such stretches. But to count as hyperbolic it has to be larger in size than ε₂ in both, and no such range is 0.05 eV wide. Within that stretch it comes nearest at 2.72 eV, where ε is −8.8 + 7.2i along a, 1.8 + 12i along b and −5.6 + 7.8i along c."]}, "run_times": {"this_property": ["r²SCAN single point with independent-particle optics (8 atoms, 480 k-points, 240-point k-mesh for the optics, 117 bands, k·p interpolation between the k-points): 1.8 min on 4 vCPUs (Intel Xeon)."]}}